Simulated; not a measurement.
{"formula": "PtBi2", "space_group": "Pa-3", "property": "plasma frequency and Fermi velocity", "method": {"name": "r²SCAN+rVV10", "program": "The DFT code and BoltzTraP2 26.3.1", "known_error": "In our tests on 28 metals, its plasma frequencies missed the measured ones by 13% in the median and were mostly too high, most of all in the magnets Fe and FeSn, at 1.7 and 2.6 times the measured."}, "notes": ["BoltzTraP2 interpolated the bands from 680 irreducible k-points. The sums over the Fermi surface are at 300 K, without spin–orbit coupling. The plasma frequency is Drude's, unscreened. All electrons are taken to have one mean free path λ, which isn't calculated. Correlations that make electrons heavier are left out.", "The remaining notes are on the crystal's structure and ground state.", "A real form can lie above another if it is made at high pressure or temperature. DFT can also misrank two forms, as r²SCAN puts rutile above anatase, and hcp Co above bcc."], "values": {"plasma_frequency_eV": 3.35, "rms_fermi_velocity_1e5_m_per_s": 6.38, "resistivity_times_mean_free_path_1e-16_ohm_m2": 29.9}, "structure": {"cell": {"a": 6.734}, "sites": [["Pt", "4a", 0, 0, 0], ["Bi", "8c", 0.3709, 0.3709, 0.3709]], "relaxed_in": "r²SCAN+rVV10", "starting_structure": "a measured one from the Crystallography Open Database"}, "ground_state": {"method": "r²SCAN+rVV10", "program": "dft", "energy_above_hull_meV_per_atom": 7, "magnetic_order": "none"}, "notes_on_the_results": {"notes": ["On their own k-mesh, these sums have 0.27 states per eV and atom at the Fermi level.", "The remaining notes are on the crystal's structure and ground state.", "The crystal lies 7 meV per atom above another structure of this formula, one from the Materials Project in space group Pbca.", "Spin–orbit coupling takes the ground state's density of states at the Fermi level from 0.27 to 0.20 per eV per atom."]}, "run_times": {"this_property": ["r²SCAN+rVV10 single point with band energies (12 atoms, 128 k-points, bands at 22 k-points): 21 s on 4 vCPUs (AMD EPYC).", "r²SCAN+rVV10 single point with band energies, 8 runs (12 atoms, 128 k-points): from 12 s (bands at 48 k-points) to 48 s (bands at 680 k-points) on 16 vCPUs, summing to 3.5 min.", "BoltzTraP2, band interpolation and Boltzmann transport, 5 runs (12 atoms, 7 bands): from 4 s (22 irreducible k-points) to 8 s (680 irreducible k-points) on 4 vCPUs (AMD EPYC), summing to 24 s.", "Together these used 59 vCPU-minutes."]}}